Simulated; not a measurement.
{"formula": "Y5Ge3", "space_group": "P6_3/mcm", "property": "dilute substitutional solute", "of": {"solute": "Ga"}, "method": {"name": "r²SCAN supercell, relaxed in a fixed cell and corrected for its strain", "program": "dft", "known_error": "In pure non-magnetic metals, plain r²SCAN missed 22 measured heats of solution by 0.13 eV on average and up to 0.5, 32 changes of volume by 0.6 Å³ and up to 3.8, with transition metals' the worst, and 18 bindings with a vacancy by 0.07 eV and up to 0.2, and all three heats at saturation were 0.3 to 0.7 eV too high; no compound was checked."}, "notes": ["One atom of Ga took the place of one of Ge or Y in a supercell of 48 atoms that repeats every 10.7 Å, and the atoms were relaxed in the fixed cell. Each of three unlike sites was calculated.", "An element's sites are numbered in the order in which the structure lists them."], "values": {"replaces": "Ge", "heat_of_solution_from_its_element_eV": -1.67, "chemical_potential_of_the_replaced_atom_for_that_heat_from_its_element_eV": -2.47, "heat_of_solution_at_saturation_eV": -0.02, "change_of_volume_Å3_per_solute_atom": 2.9}, "structure": {"cell": {"a": 8.497, "c": 6.441}, "sites": [["Y", "4d", "1/3", "2/3", 0], ["Y", "6g", 0.2429, 0, 0.25], ["Ge", "6g", 0.607, 0, 0.25]], "relaxed_in": "r²SCAN", "starting_structure": "a calculated one from the Materials Project"}, "ground_state": {"method": "r²SCAN", "program": "dft", "energy_above_hull_meV_per_atom": 0, "magnetic_order": "none"}, "notes_on_the_results": {"notes": ["Its heat of solution on Ge is −1.67 eV, counted from α-Ga (space group Cmce), so dissolving it gives off heat. That is for the growth of the host that favours the solute most, with a chemical potential, counted from the element at 0 K, of −2.47 eV for Ge, in equilibrium with elemental Y. The heat would be 1.21 eV on Y1 and 1.41 eV on Y2, in the growth that favours each. So those differences needn't be site preferences. The Ga prefers the site of Ge to that of Y1 by 3.21 eV where the host is grown poorest in Ge, and the site of Ge to that of Y1 by 2.34 eV where it is poorest in Y. At saturation the heat on Ge is −0.02 eV, with chemical potentials, counted from the elements at 0 K, of −1.43 eV for Ga and −2.25 eV for Ge, in equilibrium with solid Y₅GaGe₂ from our own calculations. That heat depends on how stable solid Y₅GaGe₂ really is, for which only a predicted structure was used. With little or no cost even then, it may dissolve far beyond the dilute limit, or form a compound that isn't listed.", "With the Ga on Ge, relaxing moves the nearest atoms: 9 Y by 0.01 Å inwards on average. The Ga ends 0.03 Å off the site, and as nearest neighbours has 9 Y at 2.93 to 3.49 Å. By the cell's stress and the host's bulk modulus, each atom of Ga would swell the crystal by 2.9 Å³, or 11% of a mean atom's volume. This state has no moments, and no run started with one on the solute.", "On Y1 the Ga would change the volume by −7.4 Å³, and has 8 Y at 3.04 to 3.57 Å and 6 Ge at 3.14 Å. On Y2 it would change the volume by −7.9 Å³, ends 0.81 Å off the site, and has 3 Ge at 2.90 to 3.46 Å and 4 Y at 3.09 to 3.29 Å.", "No site between the atoms was calculated. Each cell was relaxed again after the Ga had been pushed 0.3 Å off its place, so that no symmetry could hold it. That gained no more than 0.02 eV. A lower form may still have been missed. Zero-point motion and the entropy of vibrations are left out."]}, "run_times": {"this_property": ["Choice of a supercell: 2 s on 16 vCPUs (Intel Xeon).", "r²SCAN single point, 6 runs: from 47 s (16 atoms, 336 k-points) to 95 s (48 atoms, 112 k-points) on 16 vCPUs (AMD EPYC), summing to 6.4 min.", "r²SCAN relaxation in a fixed cell, 9 runs (48 atoms, 3×3×3 k-mesh): from 30 s (4 steps) to 2.1 min (7 steps) on 16 vCPUs (AMD EPYC), summing to 10 min.", "Together these used 4.4 vCPU-hours.", "Its runs, timed or not, include those on the perfect crystal, but not any shared ones behind its elements' energies and its competing phases."]}}